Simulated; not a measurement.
{"formula": "Cs2In2(Te4O10)(TeO3)2", "space_group": "P-1", "property": "an insulator's optical gap, which is its quasiparticle gap less the exciton's binding", "method": {"name": "G₀W₀ with the Bethe–Salpeter equation, starting from the crystal as relaxed in r²SCAN", "program": "dft", "as_run": ["Optical gap by G₀W₀ and the Bethe–Salpeter equation, in the DFT code, from r²SCAN's states on its structure from r²SCAN. Spin–orbit coupling, phonons and the ions' screening are left out."], "by_quantity": ["optical gap: G₀W₀ and the Bethe–Salpeter equation, for the lowest exciton, which may be dark or indirect"], "in_general": "The lowest singlet exciton's binding energy is taken off G₀W₀'s gap from r²SCAN, which copper can make 1 eV too low. Spin–orbit coupling, phonons and the ions' screening are left out. The result missed 45 measured optical gaps above 3 eV by 0.4 eV on average, against HSE06's 0.8. It was 0.3 eV too high in d⁰ and f⁰ oxides under 5 eV, probably partly because our basis is incomplete, and averaged 0.3 too low above 5 eV. The DFT code calculates the quasiparticle levels and solves the equation. Our own scripts extrapolate both in k-points and basis, subtract the binding from the gap, and use the Wannier–Mott formula for an exciton that is too wide.", "caveats": ["No parameter was fitted to measurement, but r²SCAN is G₀W₀'s usual start here because it came nearest to measured gaps in tests, which may have included this crystal."]}, "notes": ["Optical gap by G₀W₀ and the Bethe–Salpeter equation, in the DFT code, from r²SCAN's states on its structure from r²SCAN. Spin–orbit coupling, phonons and the ions' screening are left out."], "values": {"optical_gap_by_G₀W₀_and_the_Bethe–Salpeter_equation_in_eV": 4.31, "energy_of_the_lowest_direct_exciton_by_G₀W₀_and_the_Bethe–Salpeter_equation_in_eV": 4.33, "excess_of_the_least_direct_gap_over_the_band_gap_by_G₀W₀_before_the_exciton_in_eV": 0.02, "binding_energy_of_the_exciton_that_the_optical_gap_counts_in_eV": 0.93, "band_gap_by_G₀W₀_before_the_exciton_in_eV": 5.24, "is_found_to_have_a_dark_or_weak_lowest_exciton_with_no_bright_line_within_0.4_eV_(counted_as_no_if_its_brightness_isn't_calculated)": false}, "structure": {"cell": {"a": 5.831, "b": 7.849, "c": 11.349, "alpha": 79.27, "beta": 89.44, "gamma": 70.03}, "sites": [["Cs", "2i", 0.1743, 0.6128, 0.3385], ["In", "1a", 0, 0, 0], ["In", "1f", 0.5, 0, 0.5], ["Te", "2i", 0.0721, 0.8276, 0.6524], ["Te", "2i", 0.2191, 0.5136, 0.9206], ["Te", "2i", 0.4856, 0.0227, 0.1655], ["O", "2i", 0.1108, 0.4708, 0.1016], ["O", "2i", 0.1683, 0.222, 0.4278], ["O", "2i", 0.1724, 0.7611, 0.9194], ["O", "2i", 0.2278, 0.5778, 0.7341], ["O", "2i", 0.2413, 0.127, 0.9025], ["O", "2i", 0.2761, 0.8928, 0.1477], ["O", "2i", 0.2884, 0.8168, 0.5296], ["O", "2i", 0.4076, 0.0775, 0.6733]], "relaxed_in": "r²SCAN", "starting_structure": "a measured one from the Crystallography Open Database"}, "notes_on_the_results": {"notes": ["Band gap by G₀W₀: 5.24 eV, indirect, from a point near k = (0.26, 0.52, 0.41) to the zone-boundary point k = (0.5, 0.5, 0.5). At their nearest, the two edges' k-points lie 0.29 Å⁻¹ apart. The least direct gap is 5.26 eV, at a point near k = (0.43, 0.62, 0.54). Other k-points, in another valley or along a flat band, lie so near an edge in energy that whether the gap is direct is too close to tell. Taken at face value, the valence band is 0.04 eV lower at the zone-boundary point k = (0, 0.5, 0.5) than at a point near k = (0.26, 0.52, 0.41), and the conduction band is about as high at a point near k = (0.5, 0.23, 0.22) as at the zone-boundary point k = (0.5, 0.5, 0.5). Here k is in the reciprocal axes of the conventional cell.", "On r²SCAN's bands, all moved by one shift, the equation binds the lowest singlet exciton by 0.95 eV below the least direct gap, with an electronic permittivity of 3.23 in the random-phase approximation, after numerical corrections to the 0.89 and 0.90 eV that meshes of 12 and 24 k-points give. On G₀W₀'s own levels, by a run on a coarse mesh, that becomes 0.93 eV.", "The lowest singlet is dark, with an oscillator strength under 0.0001 per nm³. It sets the optical gap all the same, since it can still absorb a little, by itself or with a phonon. The first bright line lies about 159 meV above it.", "Optical gap: 4.31 eV, with a numerical error of about 0.09 eV. The binding energy is taken off the band gap, which lies a little under the least direct one.", "Spin–orbit coupling narrows r²SCAN's gap by 0.02 eV, which isn't included."], "on_the_method": {"uncertainty_of_the_calculation": {"optical gap": "0.09 eV"}}}, "run_times": {"this_calculation": ["G₀W₀@r²SCAN quasiparticle energies with their ground state, 2 runs (26 atoms): 23 s (6 k-points, 1,205 bands, 100 eV screening cutoff) and 61 s (2 k-points, 2,431 bands, 165 eV screening cutoff) on 16 vCPUs (AMD EPYC).", "G₀W₀@r²SCAN quasiparticle energies with their ground state, 2 runs (26 atoms): 59 s (12 k-points, 1,205 bands, 100 eV screening cutoff) and 1.8 min (2 k-points, 4,685 bands, 260 eV screening cutoff) on 60 vCPUs (AMD EPYC).", "G₀W₀@r²SCAN quasiparticle energies with their ground state, 2 runs (26 atoms, 2 k-points): 27 s (1,205 bands, 100 eV screening cutoff) and 87 s (1,296 bands, 105 eV screening cutoff) on 4 vCPUs (AMD EPYC).", "r²SCAN single point with band energies, 5 runs (26 atoms): from 5 s (24 k-points, bands at 4 k-points) to 24 s (100 k-points, bands at 1 k-point) on 16 vCPUs, summing to 75 s.", "r²SCAN DFPT permittivity and Born charges with their ground state (26 atoms, 30 k-points, 96-point k-mesh for the field's response in a reduced basis): 5.7 min on 16 vCPUs (AMD EPYC).", "BSE@r²SCAN singlet and triplet excitons with their ground state and RPA screening, 4 runs (26 atoms): from 90 s (12 k-points, 37 valence and 12 conduction bands, 385 empty bands in the screening, 50 eV screening cutoff) to 11 min (12 k-points, 54 valence and 34 conduction bands, 1,255 empty bands in the screening, 110 eV screening cutoff) on 16 vCPUs, summing to 20 min.", "BSE@G₀W₀@r²SCAN singlet exciton with its quasiparticle energies and ground state (26 atoms, 12 k-points, 37 valence and 12 conduction bands, 1,087 empty bands in the screening, 100 eV screening cutoff): 16 min on 16 vCPUs (AMD EPYC).", "r²SCAN+SOC single point with band energies (26 atoms, 24 k-points, with a search for the band edges over many further k-points): 40 s on 16 vCPUs (AMD EPYC).", "Together these used 15 vCPU-hours."]}}